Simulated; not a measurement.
{"formula": "Ba3As2O6", "space_group": "P-1", "property": "relaxed structure and formation energy", "method": {"name": "r²SCAN", "program": "dft", "known_error": "On oxides and halides in our tests, it missed measured formation enthalpies by 0.07 eV per atom and volumes by 1% on average. Its competing phases and elements may have used any of our builds. Put on one zero, their energies agreed within 0.13 meV per atom in nine of ten, but about one magnetic run in fifty ended in another state."}, "notes": ["A learned potential took the relaxation's first steps, and DFT finished it. No distortion of lower symmetry was looked for, except any that an order of spins or orbitals brings, so the crystal may be unstable against one.", "The hull is built from a list of measured and predicted phases of these elements, in the same method. Most of those were relaxed by a learned potential and then loosely by DFT, which in a few left the potential's cell as it was.", "A label such as Ba1 counts that element's sites, in the structure's order.", "The formation energy is relative to bcc Ba, black As (not its usual form) and O₂ molecules.", "Our list of phases has no other structure of this formula, so none was compared.", "The gap in r²SCAN is typically 20 to 30% too narrow, by our tests."], "structure": {"cell": {"a": 5.894, "b": 9.458, "c": 12.13, "alpha": 104.24, "beta": 90.29, "gamma": 107.35}, "sites": [["Ba", "1a", 0, 0, 0], ["Ba", "2i", 0.1362, 0.2803, 0.7954], ["Ba", "2i", 0.2296, 0.3894, 0.2065], ["Ba", "2i", 0.3932, 0.7867, 0.4595], ["Ba", "2i", 0.4888, 0.9705, 0.8018], ["As", "2i", 0.0387, 0.0838, 0.3677], ["As", "2i", 0.2394, 0.5003, 0.5978], ["As", "2i", 0.3231, 0.6663, 0.9966], ["O", "2i", 0.0148, 0.5651, 0.3288], ["O", "2i", 0.0338, 0.0842, 0.2195], ["O", "2i", 0.0851, 0.7451, 1.0012], ["O", "2i", 0.2111, 0.9576, 0.3575], ["O", "2i", 0.2559, 0.0374, 0.6384], ["O", "2i", 0.373, 0.6777, 0.1415], ["O", "2i", 0.3673, 0.6942, 0.6757], ["O", "2i", 0.4212, 0.414, 0.6571], ["O", "2i", 0.4363, 0.1752, 0.0189]], "relaxed_in": "r²SCAN", "before_relaxation": {"source": "a guess, made by putting other elements into another crystal's structure, and relaxing or resizing it with learned potentials", "space_group": "P-1", "cell": {"a": 5.897, "b": 9.497, "c": 12.094, "alpha": 104.29, "beta": 90.27, "gamma": 107.17}, "sites": [["Ba", "1a", 0, 0, 0], ["Ba", "2i", 0.1341, 0.2834, 0.7954], ["Ba", "2i", 0.2358, 0.3875, 0.2071], ["Ba", "2i", 0.3906, 0.7864, 0.4567], ["Ba", "2i", 0.4876, 0.9723, 0.8017], ["As", "2i", 0.0382, 0.0832, 0.3688], ["As", "2i", 0.2419, 0.5035, 0.5969], ["As", "2i", 0.3244, 0.6682, 0.9974], ["O", "2i", 0.0115, 0.5582, 0.3269], ["O", "2i", 0.0314, 0.0846, 0.22], ["O", "2i", 0.0794, 0.7411, 0.9986], ["O", "2i", 0.2068, 0.954, 0.3555], ["O", "2i", 0.2568, 0.0381, 0.6377], ["O", "2i", 0.3738, 0.6868, 0.1446], ["O", "2i", 0.3816, 0.6957, 0.6754], ["O", "2i", 0.42, 0.4128, 0.6547], ["O", "2i", 0.44, 0.1717, 0.0195]]}}, "values": {"formation_energy_eV_per_atom": -2.454, "energy_above_hull_meV_per_atom": 0, "cohesive_energy_eV_per_atom": 5.08, "band_gap_eV": 3.82, "gap_is_direct": false, "least_direct_gap_eV": 3.87, "density_g_per_cm3": 5.26, "volume_Å3_per_atom": 18.89, "magnetic_order": "none", "dimensions_of_bonding": 3, "is_polar": false, "nearest_neighbours_Å": {"As–O": 1.75, "Ba–O": 2.57}, "neighbours": {"Ba1": "6 O (2 at 2.57, 2 at 2.58 and 2 at 2.61 Å) [BaO₆ octahedron, angles 82 to 98°]", "Ba2": "8 O at 2.65 to 3.25 Å and 4 As at 3.37 to 3.77 Å [1 more O at 3.71 Å]", "Ba3": "7 O at 2.57 to 3.16 Å [1 more O at 3.74 Å]", "Ba4": "7 O at 2.60 to 3.19 Å and 1 As at 3.43 Å [2 more As at 3.61 to 3.65 Å]", "Ba5": "8 O at 2.57 to 3.08 Å [1 more O at 3.46 Å]", "As1": "3 O (1 at 1.76, 1 at 1.77 and 1 at 1.80 Å) [AsO₃ trigonal pyramid]", "As2": "3 O (2 at 1.77 and 1 at 1.78 Å) and 2 Ba at 3.43 and 3.49 Å", "As3": "3 O (1 at 1.75, 1 at 1.77 and 1 at 1.78 Å) and 4 Ba at 3.55 to 3.77 Å", "O1, O3 and O8": "1 As at 1.77 to 1.78 Å and 3 Ba at 2.57 to 2.89 Å", "O2": "1 As at 1.80 Å and 5 Ba at 2.57 to 3.25 Å", "O4": "1 As at 1.77 Å and 4 Ba (2 at 2.70, 1 at 2.80 and 1 at 3.19 Å)", "O5 and O6": "1 As at 1.75 to 1.76 Å and 4 Ba at 2.71 to 3.21 Å", "O7": "1 As at 1.77 Å and 3 Ba (1 at 2.57, 1 at 2.95 and 1 at 3.15 Å)", "O9": "1 As at 1.78 Å and 4 Ba (1 at 2.58, 2 at 2.94 and 1 at 3.16 Å)"}, "shortest_distances_of_other_pairs_Å": {"Ba–Ba": 3.72}, "lowest_mixture_of_other_formulas": [{"formula": "Ba3(AsO4)2", "space_group": "R-3m", "share_of_atoms": 0.788, "formation_energy_eV_per_atom": -2.524, "structure_is_from": "the Materials Project"}, {"formula": "Ba3As4O", "space_group": "P2_1/c", "share_of_atoms": 0.121, "formation_energy_eV_per_atom": -1.442, "structure_is_by_analogy": true}, {"formula": "BaO", "space_group": "Fm-3m", "share_of_atoms": 0.091, "formation_energy_eV_per_atom": -2.759, "structure_is_from": "the Materials Project"}], "energy_above_that_mixture_meV_per_atom": -39}, "notes_on_the_results": {"notes": ["Through its 6 to 8 O, each Ba shares faces with 2 to 4 Ba and 0 to 1 As, edges with 3 to 6 Ba and 0 to 3 As, and corners with 0 to 6 Ba and 1 to 7 As. Through its 3 O, As1 shares a face with 1 Ba, edges with 2 Ba, and corners with 6 Ba. Through its 3 O, As2 shares edges with 2 Ba, and corners with 5 Ba. Through its 3 O, As3 shares edges with 2 Ba, and corners with 7 Ba.", "The relaxed crystal is itself among the listed phases, one built by analogy with a form of Ba₃Sb₂O₆.", "No moments survive from a start with parallel spins.", "The band gap is indirect, from the zone-boundary point k = (0.5, −0.5, 0.5) to a point near k = (0.29, 0.31, −0.04). The least direct gap lies at a point near k = (0.3, 0.32, −0.14). Here k is in the reciprocal axes of the conventional cell."]}, "run_times": {"relaxation_and_ground_state": ["The learned potential PET-MAD, first guess at the structure, which DFT may not use (33 atoms): 24 s on 4 vCPUs (AMD EPYC).", "r²SCAN single point, 2 runs (33 atoms): 17 s (16 k-points, spin-polarised) and 27 s (80 k-points) on 16 vCPUs (AMD EPYC).", "r²SCAN relaxation (33 atoms, 16 k-points, 6 steps): 12 s on 16 vCPUs (AMD EPYC).", "r²SCAN single point with band energies, 3 runs (33 atoms, 16 k-points): from 12 s (bands at 15 k-points) to 52 s (bands at 111 k-points) on 16 vCPUs (AMD EPYC), summing to 90 s.", "Together these used 41 vCPU-minutes."]}}